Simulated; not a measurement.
{"formula": "BaNiO3", "space_group": "P6_3/mmc", "property": "phonon spectrum", "method": {"name": "harmonic phonons by finite displacements in r²SCAN+U", "program": "Our DFT code for the forces and phonopy 4.13 for the interpolation, with our own scripts for the force constants and sums", "known_error": "In our tests of r²SCAN, 11 of 136 crystals with a measured structure had an imaginary mode, and in 7 crystals whose lowest mode was at 20i to 73i cm⁻¹, VASP's lay within 9 cm⁻¹ of it."}, "notes": ["The force constants are from frozen waves at 6 distinct wavevectors, on a superlattice that is at least 11 Å across.", "The LO–TO splitting is from Born charges and ε∞ found by perturbation theory in our DFT code with r²SCAN+U.", "The optical frequencies at Γ are without the shift of the longitudinal modes.", "The zone's boundary is listed only where a wave doubles the cell.", "The dispersion's lines are in the reciprocal axes of the conventional cell, and run from Γ up to the wave that doubles the primitive cell. A point with * is interpolated, which is least sure for the lowest branches, and can make a real mode imaginary. At ζ = 0 the longitudinal modes have their shift for that direction. A mode with * that lies below the lowest calculated one may be the interpolation's own error.", "A negative frequency is an imaginary one.", "The remaining notes are on the crystal's structure and ground state.", "In a compound of low-spin Fe, Co or Ni without moments, the gap in r²SCAN+U can be too wide as well as too narrow."], "caution": "Some of these results are doubtful; see the notes after them.", "structure": {"cell": {"a": 5.65, "c": 4.779}, "sites": [["Ba", "2c", "1/3", "2/3", 0.25], ["Ni", "2a", 0, 0, 0], ["O", "6h", 0.8531, 0.7062, 0.25]], "relaxed_in": "r²SCAN+U (U = 2.4 eV on Ni)", "starting_structure": "a calculated one from the Materials Project"}, "values": {"has_imaginary_modes": true, "most_imaginary_frequency_cm-1": -18, "most_imaginary_at": "M", "highest_frequency_cm-1": 668, "optical_frequencies_at_gamma_cm-1": [33, 73, 118, 118, 140, 140, 181, 307, 307, 339, 353, 353, 430, 430, 442, 442, 461, 461, 488, 493, 530, 536, 536, 617, 617, 642, 647], "highest_longitudinal_frequency_at_gamma_cm-1": 668, "frequencies_at_zone_boundary_cm-1": {"M": [-18, 46, 58, 84, 87, 100, 144, 155, 167, 210, 309, 311, 353, 357, 388, 430, 440, 442, 447, 462, 465, 480, 486, 529, 535, 558, 615, 622, 637, 667], "L": [55, 55, 93, 93, 117, 117, 166, 166, 181, 181, 293, 293, 314, 314, 423, 423, 451, 451, 472, 472, 481, 481, 564, 564, 580, 580, 592, 592, 600, 600], "A": [70, 70, 80, 80, 80, 80, 165, 165, 165, 165, 274, 274, 323, 323, 423, 423, 423, 423, 473, 473, 473, 473, 566, 566, 566, 566, 596, 596, 638, 638]}, "dispersion_cm-1": {"(ζ, 0, 0)": {"ζ = 0": [0, 0, 0, 33, 73, 118, 118, 140, 181, 214, 307, 307, 339, 353, 353, 430, 432, 442, 442, 461, 461, 488, 493, 530, 536, 536, 617, 642, 647, 668], "ζ = 1/4*": [2, 35, 51, 67, 90, 105, 113, 143, 197, 200, 308, 309, 345, 356, 370, 430, 440, 441, 442, 462, 463, 486, 487, 530, 536, 546, 616, 636, 639, 668], "ζ = 1/2": [-18, 46, 58, 84, 87, 100, 144, 155, 167, 210, 309, 311, 353, 357, 388, 430, 440, 442, 447, 462, 465, 480, 486, 529, 535, 558, 615, 622, 637, 667]}, "(ζ, ζ, 0)": {"ζ = 0": [0, 0, 0, 33, 73, 118, 118, 140, 181, 214, 307, 307, 339, 353, 353, 430, 432, 442, 442, 461, 461, 488, 493, 530, 536, 536, 617, 642, 647, 668], "ζ = 1/3*": [-21, 52, 52, 74, 112, 112, 150, 150, 152, 213, 311, 311, 356, 374, 374, 441, 441, 441, 441, 464, 464, 478, 486, 529, 544, 544, 621, 636, 644, 644], "ζ = 1/2": [-18, 46, 58, 84, 87, 100, 144, 155, 167, 210, 309, 311, 353, 357, 388, 430, 440, 442, 447, 462, 465, 480, 486, 529, 535, 558, 615, 622, 637, 667]}, "(0, 0, ζ)": {"ζ = 0": [0, 0, 0, 73, 91, 118, 118, 140, 140, 181, 307, 307, 339, 353, 353, 430, 430, 442, 442, 461, 461, 493, 530, 536, 536, 617, 617, 626, 642, 647], "ζ = 1/4": [28, 28, 61, 72, 111, 111, 141, 141, 183, 213, 240, 240, 321, 395, 395, 429, 429, 431, 454, 454, 470, 470, 540, 540, 565, 602, 602, 619, 640, 642], "ζ = 1/2": [70, 70, 80, 80, 80, 80, 165, 165, 165, 165, 274, 274, 323, 323, 423, 423, 423, 423, 473, 473, 473, 473, 566, 566, 566, 566, 596, 596, 638, 638]}}, "density_of_states": {"bin_width_cm-1": 40, "percent_of_modes": [1, 9, 10, 6, 4, 4, 3, 4, 3, 3, 8, 17, 2, 8, 6, 9, 2], "percent_imaginary": 0.1}, "mean_frequency_cm-1": null, "zero_point_energy_meV_per_atom": null, "vibrational_entropy_J_per_K_mol_atoms": null, "isochoric_heat_capacity_J_per_K_mol_atoms": null}, "ground_state": {"method": "r²SCAN+U", "program": "our DFT code", "energy_above_hull_meV_per_atom": 0, "magnetic_order": "none"}, "notes_on_the_results": {"notes": ["There are imaginary modes at 1 of the 6 wavevectors that were calculated. The lowest calculated mode is 18i cm⁻¹ at M. It has 54% of its kinetic energy on Ni and 46% on O, and moves the atoms mostly along c. So the crystal would probably distort at 0 K, unless zero-point motion prevents it. Heat can make such a structure stable, which harmonic phonons can't show.", "The sums over the modes don't count as values, since they need every mode to be real. With every imaginary mode, which is 0.1% of all, taken as a real one of the same size, the sums over the zone give a mean frequency of 356 cm⁻¹, a zero-point energy of 66.2 meV per atom, and at 298 K an entropy of 20.9 and a heat capacity of 18.9 J/(K·mol of atoms).", "The remaining notes are on the crystal's structure and ground state.", "The crystal's relaxation began in space group P6_3mc with 10 atoms in the primitive cell, and ended within 0.03 Å of the higher symmetry of space group P6_3/mmc."]}, "run_times": {"this_property": ["Our DFT code, r²SCAN+U single point (10 atoms, 288 k-points): 15 s on 4 vCPUs (Intel Xeon).", "Our DFT code, r²SCAN+U single point, 26 runs: from 11 s (10 atoms, 288 k-points) to 3.8 min (40 atoms, 72 k-points) on 16 vCPUs, summing to 26 min.", "Our DFT code, r²SCAN+U DFPT permittivity and Born charges with their ground state (10 atoms, 150 k-points, 6×6×6 k-mesh for the field's response in a reduced basis): 43 s on 16 vCPUs (AMD EPYC).", "phonopy, phonon spectrum and thermal properties from given force constants (10 atoms): 4 s on 4 vCPUs (AMD EPYC).", "phonopy, phonon density of states from given force constants (10 atoms): 2 s on 4 vCPUs (AMD EPYC).", "phonopy, phonon dispersion from given force constants (10 atoms): 2 s on 4 vCPUs (AMD EPYC).", "Together these used 7.2 vCPU-hours."]}}